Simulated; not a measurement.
{"formula": "PbS", "space_group": "Fm-3m", "property": "the optical frequencies, with the atoms that move in each", "method": {"name": "lattice dynamics at Γ, starting from the crystal as relaxed in r²SCAN", "program": "our DFT code", "run_in": "r²SCAN", "as_run": ["Our DFT code calculated the vibrations at Γ by perturbation theory in r²SCAN, for the relaxed crystal."], "in_general": "The harmonic frequencies at the zone centre of the primitive cell are calculated in the ground state's own method and magnetic order, for a metal or an insulator. They leave out the longitudinal shift, anharmonicity and the rest of the zone, so they can't show that a crystal is stable. Against 15 or more crystals' measurements, r²SCAN's and HSE06's highest frequency was typically 2 or 3% off, more if soft. Our DFT code gives the force constants, or VASP the forces on displaced atoms, from which our own scripts take them. The scripts impose the crystal's symmetry and the acoustic sum rule, and find the modes."}, "notes": ["Our DFT code calculated the vibrations at Γ by perturbation theory in r²SCAN, for the relaxed crystal."], "structure": {"cell": {"a": 5.974}, "sites": [["Pb", "4a", 0, 0, 0], ["S", "4b", 0.5, 0.5, 0.5]], "relaxed_in": "r²SCAN", "starting_structure": "a measured one from the Crystallography Open Database"}, "values": {"lowest_optical_vibration_at_Γ_in_cm⁻¹": 41, "highest_vibration_at_Γ_without_the_longitudinal_shift_in_cm⁻¹": 41}, "notes_on_the_results": {"notes": ["Optical vibrations at Γ in cm⁻¹: 41 (×3). Its kinetic energy is 87% S and 13% Pb. In a polar crystal these are the transverse frequencies.", "Each element's frequency in cm⁻¹, if one of its atoms moved in every primitive cell, all in step, with the other atoms held, as a root mean square over sites and directions: Pb 15 and S 39. The root mean square of all the frequencies at Γ, with the three acoustic ones as zero, is 29 cm⁻¹."]}, "run_times": {"this_calculation": ["Our DFT code, r²SCAN DFPT Γ-point phonons with their ground state (2 atoms, 9×9×9 k-mesh): 10 s on 4 vCPUs (Intel Xeon).", "Our DFT code, r²SCAN DFPT Γ-point phonons with their ground state (2 atoms, 14×14×14 k-mesh): 39 s on 16 vCPUs (Intel Xeon).", "Together these used 11 vCPU-minutes."]}}